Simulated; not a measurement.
{"formula": "Ba2V3O8(OH)", "space_group": "P2_1/m", "property": "infrared spectrum", "method": {"name": "r²SCAN+U (U = 1 eV on V), from the harmonic vibrations at Γ and the Born charges, with those charges from Berry phases, and with the electronic permittivity in HSE06", "program": "dft", "known_error": "In our tests of r²SCAN on 200 measured infrared and Raman lines of 41 crystals, half of the frequencies were within 1.6% and nine in ten within 7%, soft ones worst, but no intensity was compared with a measurement; none of those tests was on a magnet."}, "notes": ["In our tests HSE06's electronic permittivity was 5% below the measured one in MnO, and 7 to 25% below PBEsol+U's in four oxides.", "By symmetry, the optical modes are 26Ag + 16Bg, seen in Raman spectra alone; and 18Au + 27Bu, seen in infrared spectra alone.", "Only a few kinds of bond are examined in naming a mode's motion, so it may also stretch others.", "The lines are at their harmonic, transverse frequencies. Stability away from Γ wasn't calculated. Intensities are areas, averaged over directions and for a mole of the formula as it's written. A relative one has the largest as 100, and is null where symmetry forbids the line. Brackets give the direction of the field that is absorbed. Only the main shares of the kinetic energy are given.", "Harmonic stretches of bonds to H lie several per cent above the real ones.", "The remaining notes are on the crystal's structure and ground state.", "In our tests on oxides, the gap in r²SCAN with a U missed measured ones by 0.5 eV on average, and was about as often too wide as too narrow.", "r²SCAN+U can choose the wrong magnetic order, or give one to a crystal that really has none."], "caution": "Some of these results are doubtful; see the notes after them.", "structure": {"cell": {"a": 7.887, "b": 6.154, "c": 9.18, "beta": 112.9}, "sites": [["Ba", "2e", 0.2624, 0.25, 0.7546], ["Ba", "2e", 0.6778, 0.25, 0.5878], ["V", "2a", 0, 0, 0], ["V", "2e", 0.0484, 0.25, 0.3339], ["V", "2e", 0.4361, 0.25, 0.1711], ["O", "2e", 0.1934, 0.25, 0.0483], ["O", "2e", 0.2699, 0.25, 0.4577], ["O", "2e", 0.5516, 0.25, 0.0507], ["O", "2e", 0.8243, 0.25, 0.9357], ["O", "2e", 0.9228, 0.25, 0.4447], ["O", "4f", 0.0071, 0.0125, 0.2189], ["O", "4f", 0.498, 0.03, 0.2909], ["H", "2e", 0.7229, 0.25, 0.9731]], "relaxed_in": "r²SCAN+U (U = 1 eV on V)", "starting_structure": "a measured one from the Crystallography Open Database"}, "values": {"infrared_active_lines": 45, "strongest_line_cm-1": 3296, "its_intensity_km_per_mol": 2630, "total_intensity_km_per_mol": 13510, "highest_polar_longitudinal_frequency_cm-1": 3323, "lines": [{"frequency_cm-1": 13, "symmetry": "Au (∥ b)", "relative_intensity": 0, "raman_active": false, "kinetic_energy": "Ba 62%, O 36%"}, {"frequency_cm-1": 44, "symmetry": "Bg", "relative_intensity": null, "raman_active": true, "kinetic_energy": "Ba 86%"}, {"frequency_cm-1": 76, "symmetry": "Ag", "relative_intensity": null, "raman_active": true, "kinetic_energy": "Ba 80%"}, {"frequency_cm-1": 78, "symmetry": "Bu (⊥ b)", "relative_intensity": 0, "raman_active": false, "kinetic_energy": "Ba 60%, O 29%"}, {"frequency_cm-1": 85, "symmetry": "Bg", "relative_intensity": null, "raman_active": true, "kinetic_energy": "Ba 83%"}, {"frequency_cm-1": 86, "symmetry": "Au (∥ b)", "relative_intensity": 5, "raman_active": false, "kinetic_energy": "Ba 48%, O 33%, V 19%"}, {"frequency_cm-1": 93, "symmetry": "Ag", "relative_intensity": null, "raman_active": true, "kinetic_energy": "Ba 91%"}, {"frequency_cm-1": 96, "symmetry": "Ag", "relative_intensity": null, "raman_active": true, "kinetic_energy": "Ba 96%"}, {"frequency_cm-1": 99, "symmetry": "Au (∥ b)", "relative_intensity": 0, "raman_active": false, "kinetic_energy": "O 72%, V 22%"}, {"frequency_cm-1": 105, "symmetry": "Bu (⊥ b)", "relative_intensity": 1, "raman_active": false, "kinetic_energy": "Ba 60%, O 22%, V 18%"}, {"frequency_cm-1": 113, "symmetry": "Bu (⊥ b)", "relative_intensity": 8, "raman_active": false, "kinetic_energy": "Ba 56%, O 24%, V 20%"}, {"frequency_cm-1": 118, "symmetry": "Ag", "relative_intensity": null, "raman_active": true, "kinetic_energy": "Ba 47%, O 32%, V 21%"}, {"frequency_cm-1": 131, "symmetry": "Ag", "relative_intensity": null, "raman_active": true, "kinetic_energy": "Ba 62%, O 24%"}, {"frequency_cm-1": 134, "symmetry": "Bg", "relative_intensity": null, "raman_active": true, "kinetic_energy": "O 65%, V 26%"}, {"frequency_cm-1": 134, "symmetry": "Bu (⊥ b)", "relative_intensity": 0, "raman_active": false, "kinetic_energy": "Ba 86%"}, {"frequency_cm-1": 135, "symmetry": "Au (∥ b)", "relative_intensity": 0, "raman_active": false, "kinetic_energy": "O 61%, V 27%"}, {"frequency_cm-1": 141, "symmetry": "Au (∥ b)", "relative_intensity": 0, "raman_active": false, "kinetic_energy": "O 54%, V 30%, Ba 16%"}, {"frequency_cm-1": 145, "symmetry": "Ag", "relative_intensity": null, "raman_active": true, "kinetic_energy": "O 81%"}, {"frequency_cm-1": 150, "symmetry": "Bg", "relative_intensity": null, "raman_active": true, "kinetic_energy": "O 54%, V 35%"}, {"frequency_cm-1": 152, "symmetry": "Bu (⊥ b)", "relative_intensity": 7, "raman_active": false, "kinetic_energy": "O 42%, Ba 30%, V 29%"}, {"frequency_cm-1": 162, "symmetry": "Bu (⊥ b)", "relative_intensity": 4, "raman_active": false, "kinetic_energy": "O 50%, V 44%"}, {"frequency_cm-1": 168, "symmetry": "Ag", "relative_intensity": null, "raman_active": true, "kinetic_energy": "O 52%, V 44%"}, {"frequency_cm-1": 168, "symmetry": "Bg", "relative_intensity": null, "raman_active": true, "kinetic_energy": "O 81%"}, {"frequency_cm-1": 176, "symmetry": "Ag", "relative_intensity": null, "raman_active": true, "kinetic_energy": "O 50%, V 46%"}, {"frequency_cm-1": 177, "symmetry": "Au (∥ b)", "relative_intensity": 3, "raman_active": false, "kinetic_energy": "O 83%"}, {"frequency_cm-1": 186, "symmetry": "Ag", "relative_intensity": null, "raman_active": true, "kinetic_energy": "O 75%, V 19%"}, {"frequency_cm-1": 187, "symmetry": "Bu (⊥ b)", "relative_intensity": 0, "raman_active": false, "kinetic_energy": "O 78%, V 20%"}, {"frequency_cm-1": 195, "symmetry": "Bg", "relative_intensity": null, "raman_active": true, "kinetic_energy": "O 97%"}, {"frequency_cm-1": 216, "symmetry": "Bu (⊥ b)", "relative_intensity": 1, "raman_active": false, "kinetic_energy": "O 68%, V 31%"}, {"frequency_cm-1": 225, "symmetry": "Au (∥ b)", "relative_intensity": 1, "raman_active": false, "kinetic_energy": "V 53%, O 47%"}, {"frequency_cm-1": 229, "symmetry": "Au (∥ b)", "relative_intensity": 4, "raman_active": false, "kinetic_energy": "V 63%, O 35%"}, {"frequency_cm-1": 232, "symmetry": "Bu (⊥ b)", "relative_intensity": 4, "raman_active": false, "kinetic_energy": "V 51%, O 47%"}, {"frequency_cm-1": 232, "symmetry": "Ag", "relative_intensity": null, "raman_active": true, "kinetic_energy": "O 79%, V 18%"}, {"frequency_cm-1": 235, "symmetry": "Bg", "relative_intensity": null, "raman_active": true, "kinetic_energy": "O 86%"}, {"frequency_cm-1": 249, "symmetry": "Au (∥ b)", "relative_intensity": 2, "raman_active": false, "kinetic_energy": "O 51%, V 48%"}, {"frequency_cm-1": 253, "symmetry": "Bu (⊥ b)", "relative_intensity": 2, "raman_active": false, "kinetic_energy": "O 67%, V 31%"}, {"frequency_cm-1": 267, "symmetry": "Au (∥ b)", "relative_intensity": 0, "raman_active": false, "kinetic_energy": "O 59%, V 41%"}, {"frequency_cm-1": 271, "symmetry": "Bg", "relative_intensity": null, "raman_active": true, "kinetic_energy": "O 94%"}, {"frequency_cm-1": 272, "symmetry": "Ag", "relative_intensity": null, "raman_active": true, "kinetic_energy": "O 84%", "motion": "shifts OH groups"}, {"frequency_cm-1": 296, "symmetry": "Bu (⊥ b)", "relative_intensity": 6, "raman_active": false, "kinetic_energy": "O 76%, V 21%"}, {"frequency_cm-1": 317, "symmetry": "Ag", "relative_intensity": null, "raman_active": true, "kinetic_energy": "O 95%"}, {"frequency_cm-1": 323, "symmetry": "Bu (⊥ b)", "relative_intensity": 9, "raman_active": false, "kinetic_energy": "V 63%, O 37%"}, {"frequency_cm-1": 337, "symmetry": "Bg", "relative_intensity": null, "raman_active": true, "kinetic_energy": "O 95%"}, {"frequency_cm-1": 343, "symmetry": "Au (∥ b)", "relative_intensity": 0, "raman_active": false, "kinetic_energy": "O 83%, V 17%"}, {"frequency_cm-1": 344, "symmetry": "Bu (⊥ b)", "relative_intensity": 2, "raman_active": false, "kinetic_energy": "O 79%, V 20%"}, {"frequency_cm-1": 352, "symmetry": "Au (∥ b)", "relative_intensity": 0, "raman_active": false, "kinetic_energy": "O 90%"}, {"frequency_cm-1": 361, "symmetry": "Ag", "relative_intensity": null, "raman_active": true, "kinetic_energy": "O 91%"}, {"frequency_cm-1": 362, "symmetry": "Bg", "relative_intensity": null, "raman_active": true, "kinetic_energy": "O 98%"}, {"frequency_cm-1": 368, "symmetry": "Ag", "relative_intensity": null, "raman_active": true, "kinetic_energy": "O 84%, V 15%"}, {"frequency_cm-1": 368, "symmetry": "Bu (⊥ b)", "relative_intensity": 2, "raman_active": false, "kinetic_energy": "O 83%, V 15%"}, {"frequency_cm-1": 384, "symmetry": "Bg", "relative_intensity": null, "raman_active": true, "kinetic_energy": "O 90%"}, {"frequency_cm-1": 385, "symmetry": "Bu (⊥ b)", "relative_intensity": 5, "raman_active": false, "kinetic_energy": "O 77%, V 23%"}, {"frequency_cm-1": 391, "symmetry": "Ag", "relative_intensity": null, "raman_active": true, "kinetic_energy": "O 77%, V 22%"}, {"frequency_cm-1": 404, "symmetry": "Bu (⊥ b)", "relative_intensity": 1, "raman_active": false, "kinetic_energy": "O 78%, V 22%"}, {"frequency_cm-1": 407, "symmetry": "Au (∥ b)", "relative_intensity": 3, "raman_active": false, "kinetic_energy": "O 92%"}, {"frequency_cm-1": 410, "symmetry": "Bg", "relative_intensity": null, "raman_active": true, "kinetic_energy": "O 92%", "motion": "stretches V–O"}, {"frequency_cm-1": 413, "symmetry": "Ag", "relative_intensity": null, "raman_active": true, "kinetic_energy": "O 91%"}, {"frequency_cm-1": 415, "symmetry": "Bu (⊥ b)", "relative_intensity": 0, "raman_active": false, "kinetic_energy": "O 73%, V 27%"}, {"frequency_cm-1": 433, "symmetry": "Au (∥ b)", "relative_intensity": 13, "raman_active": false, "kinetic_energy": "O 72%, V 25%", "motion": "stretches V–O"}, {"frequency_cm-1": 445, "symmetry": "Au (∥ b)", "relative_intensity": 6, "raman_active": false, "kinetic_energy": "O 70%, V 27%", "motion": "stretches V–O"}, {"frequency_cm-1": 447, "symmetry": "Ag", "relative_intensity": null, "raman_active": true, "kinetic_energy": "O 97%"}, {"frequency_cm-1": 466, "symmetry": "Bu (⊥ b)", "relative_intensity": 20, "raman_active": false, "kinetic_energy": "O 74%, V 25%", "motion": "stretches V–O"}, {"frequency_cm-1": 471, "symmetry": "Ag", "relative_intensity": null, "raman_active": true, "kinetic_energy": "O 88%", "motion": "shifts OH groups"}, {"frequency_cm-1": 502, "symmetry": "Bg", "relative_intensity": null, "raman_active": true, "kinetic_energy": "O 84%"}, {"frequency_cm-1": 561, "symmetry": "Bu (⊥ b)", "relative_intensity": 4, "raman_active": false, "kinetic_energy": "O 62%, V 35%", "motion": "shifts OH groups"}, {"frequency_cm-1": 692, "symmetry": "Bu (⊥ b)", "relative_intensity": 54, "raman_active": false, "kinetic_energy": "O 72%, V 27%", "motion": "stretches V–O"}, {"frequency_cm-1": 714, "symmetry": "Ag", "relative_intensity": null, "raman_active": true, "kinetic_energy": "O 73%, V 25%", "motion": "stretches V–O"}, {"frequency_cm-1": 717, "symmetry": "Au (∥ b)", "relative_intensity": 39, "raman_active": false, "kinetic_energy": "O 63%, V 37%", "motion": "stretches V–O"}, {"frequency_cm-1": 756, "symmetry": "Bg", "relative_intensity": null, "raman_active": true, "kinetic_energy": "O 70%, V 30%", "motion": "stretches V–O"}, {"frequency_cm-1": 764, "symmetry": "Bu (⊥ b)", "relative_intensity": 49, "raman_active": false, "kinetic_energy": "O 79%, V 20%", "motion": "stretches V–O"}, {"frequency_cm-1": 812, "symmetry": "Ag", "relative_intensity": null, "raman_active": true, "kinetic_energy": "O 84%, V 16%", "motion": "stretches V–O"}, {"frequency_cm-1": 831, "symmetry": "Au (∥ b)", "relative_intensity": 46, "raman_active": false, "kinetic_energy": "O 65%, V 34%", "motion": "stretches V–O"}, {"frequency_cm-1": 835, "symmetry": "Bg", "relative_intensity": null, "raman_active": true, "kinetic_energy": "O 65%, V 34%", "motion": "stretches V–O"}, {"frequency_cm-1": 852, "symmetry": "Bu (⊥ b)", "relative_intensity": 38, "raman_active": false, "kinetic_energy": "O 68%, V 32%", "motion": "stretches V–O"}, {"frequency_cm-1": 854, "symmetry": "Ag", "relative_intensity": null, "raman_active": true, "kinetic_energy": "H 47%, O 37%, V 15%", "motion": "stretches V–O"}, {"frequency_cm-1": 865, "symmetry": "Ag", "relative_intensity": null, "raman_active": true, "kinetic_energy": "O 50%, H 38%", "motion": "stretches V–O"}, {"frequency_cm-1": 874, "symmetry": "Ag", "relative_intensity": null, "raman_active": true, "kinetic_energy": "O 91%", "motion": "stretches V–O"}, {"frequency_cm-1": 875, "symmetry": "Bu (⊥ b)", "relative_intensity": 37, "raman_active": false, "kinetic_energy": "O 81%, V 16%", "motion": "stretches V–O"}, {"frequency_cm-1": 888, "symmetry": "Ag", "relative_intensity": null, "raman_active": true, "kinetic_energy": "O 66%, V 33%", "motion": "stretches V–O"}, {"frequency_cm-1": 890, "symmetry": "Bu (⊥ b)", "relative_intensity": 8, "raman_active": false, "kinetic_energy": "O 60%, H 27%", "motion": "stretches V–O"}, {"frequency_cm-1": 894, "symmetry": "Bu (⊥ b)", "relative_intensity": 21, "raman_active": false, "kinetic_energy": "O 62%, H 21%, V 17%", "motion": "stretches V–O"}, {"frequency_cm-1": 921, "symmetry": "Bu (⊥ b)", "relative_intensity": 0, "raman_active": false, "kinetic_energy": "O 48%, H 43%", "motion": "stretches V–O"}, {"frequency_cm-1": 928, "symmetry": "Ag", "relative_intensity": null, "raman_active": true, "kinetic_energy": "O 72%, V 22%", "motion": "stretches V–O"}, {"frequency_cm-1": 1034, "symmetry": "Bg", "relative_intensity": null, "raman_active": true, "kinetic_energy": "H 93%", "motion": "turns OH groups"}, {"frequency_cm-1": 1048, "symmetry": "Au (∥ b)", "relative_intensity": 4, "raman_active": false, "kinetic_energy": "H 91%", "motion": "turns OH groups"}, {"frequency_cm-1": 3296, "symmetry": "Bu (⊥ b)", "relative_intensity": 100, "raman_active": false, "kinetic_energy": "H 94%", "motion": "stretches O–H"}, {"frequency_cm-1": 3301, "symmetry": "Ag", "relative_intensity": null, "raman_active": true, "kinetic_energy": "H 94%", "motion": "stretches O–H"}]}, "ground_state": {"method": "r²SCAN+U", "program": "dft", "energy_above_hull_meV_per_atom": 0, "magnetic_order": "antiferromagnetic"}, "notes_on_the_results": {"notes": ["The Born charges, as means over directions and each element's atoms, are 2.95 for Ba, 3.63 for V, −1.95 for O and 0.73 for H. A line's dipole needn't follow from the mean Born charges, since their principal values run from 2.74 to 4.68 for V, from −3.75 to −0.81 for O and from 0.23 to 1.61 for H.", "The polar mode at 13 cm⁻¹ is so soft that a small error in the forces would move it far.", "The lowest vibration at Γ, at 13 cm⁻¹, is too near zero to tell whether the crystal would distort."]}, "run_times": {"this_property": ["r²SCAN+U finite-difference Γ-point phonons with their ground state (30 atoms, 36 k-points, spin-polarised): 40 min on 16 vCPUs (AMD EPYC).", "r²SCAN+U single point with Berry-phase polarisation, 56 runs (30 atoms, 80 k-points, spin-polarised): 36 s to 1.7 min each on 16 vCPUs (AMD EPYC), summing to 70 min.", "HSE06 single point (30 atoms, 18 k-points, spin-polarised): 12 min on 16 vCPUs (AMD EPYC).", "HSE06 DFPT permittivity and Born charges with their ground state (30 atoms, 18 k-points, further k-points of its own for the field's response, spin-polarised): 9.1 min on 32 vCPUs (AMD EPYC).", "Together these used 37 vCPU-hours."]}}